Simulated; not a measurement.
{"formula": "In3AlSb4", "space_group": "I-42m", "property": "point defect", "of": {"defect": "Sb vacancy"}, "method": {"name": "r²SCAN+rVV10 supercell at one k-point, searched from several starting structures in PBEsol, corrected for its size, and set against HSE06's band edges", "program": "VASP 6.6.1, with our DFT code for the band edges and the permittivity, and pydefect 0.10.1 for the correction", "known_error": "Seven anion vacancies' levels were 0.6 eV from measured ones on average; formation energies were 0.5 eV off for Schottky and Frenkel pairs, nearly all in halides, and a like calculation of neutral oxygen vacancies was 0.8 eV off."}, "notes": ["Charges from +3 to −3 were calculated, in a supercell of 48 atoms whose images lie 12.0 Å apart. There, at one mean-value k-point, away from Γ, VASP relaxed 22 defect structures with PBEsol, and then, with r²SCAN+rVV10, the best at each charge that the defect held. A relaxation stops, often at its first step in the second functional, once it is predicted to gain under 4 meV more in the first or 8 meV in the second, and that gain is counted. One that runs out of steps may have up to 50 meV left. The size correction (after Kumagai and Oba) uses a static permittivity of 15.1 to 15.2 by axis.", "The remaining notes are on the crystal's structure and ground state.", "Without spin–orbit coupling, a narrow gap in r²SCAN+rVV10 of a compound of Sb, Te, Hg or Tl can be too wide as well as too narrow.", "With spin–orbit coupling a gap in r²SCAN+rVV10 is usually too narrow, so it needn't be nearer the real one than the gap without."], "caution": "Some of these results are doubtful; see the notes after them.", "structure": {"cell": {"a": 6.425, "c": 12.845}, "sites": [["In", "2a", 0, 0, 0], ["In", "4d", 0, 0.5, 0.25], ["Al", "2b", 0, 0, 0.5], ["Sb", "8i", 0.2395, 0.2395, 0.3792]], "relaxed_in": "r²SCAN+rVV10", "starting_structure": "a guess, made by putting other elements into another crystal's structure, and relaxing or resizing it with learned potentials"}, "values": {"host_band_gap_eV": 0.83, "stable_charges": [1, -1, -3], "further_charges_may_be_stable": true, "transition_levels": [{"charges": "+1/-1", "above_valence_band_eV": 0.45, "below_conduction_band_eV": 0.38}, {"charges": "-1/-3", "above_valence_band_eV": 0.74, "below_conduction_band_eV": 0.09}], "formation_energy_with_fermi_level_at_valence_band_top_eV": {"+3": 2.43, "+2": 2.4, "+1": 1.93, "0": 2.39, "-1": 2.82, "-2": 3.7, "-3": 4.31}, "formation_energy_with_fermi_level_in_mid_gap_eV": 2.35, "growth_for_these_energies": {"favours_the_defect": "most", "chemical_potentials_from_elements_at_0_K_eV": {"Sb": -0.4}, "in_equilibrium_with": ["elemental In", "solid InSb from the Materials Project"]}, "opposite_growth": {"chemical_potentials_from_elements_at_0_K_eV": {"Sb": 0.0}, "in_equilibrium_with": ["elemental Sb"], "adds_to_formation_energy_eV": 0.4}, "capture_of_a_carrier": {"charge_before": -1, "captures": "hole", "zero_phonon_line_eV": 0.44, "relaxation_energy_eV": 0.28, "mean_phonon_energy_meV": 7, "huang_rhys_factor": 41.6, "classical_barrier_to_nonradiative_capture_eV": 0.02, "emission_peak_if_radiative_eV": null, "emission_width_at_300_K_eV": null}}, "ground_state": {"method": "r²SCAN+rVV10", "program": "our DFT code", "energy_above_hull_meV_per_atom": 1, "magnetic_order": "none"}, "notes_on_the_results": {"notes": ["Aligned by the mean electrostatic potential, HSE06's valence-band top lies 0.15 eV below r²SCAN+rVV10's, and its conduction-band bottom 0.10 eV above r²SCAN+rVV10's, whose gap is 0.59 eV with the supercell's settings. These values leave out spin–orbit coupling, which narrows the ground state's gap by 0.22 eV. Unless it is said below, a deep level stays put while those edges move, so its depth changes by that edge's shift.", "The level (+1/−1) takes more than one electron at once, but there the charge 0 lies 0.01 eV higher, so near that a negative U isn't shown. The level (−1/−3) takes more than one electron at once (negative U), and there the charge −2 lies 0.14 eV higher.", "At a charge of +1, its nearest Al (at first 2.67 Å away) moves about 0.5 Å outwards, and its 3 nearest In (at first 2.82 Å away) move by up to 0.5 Å outwards and 0.6 Å inwards. At a charge of −1, one In atom nearby moves 1.2 Å towards the site, and then has 3 Sb at 2.95 to 3.38 Å and 1 Al at 2.99 Å, while 2 other In atoms move 0.6 to 0.7 Å towards the site. At a charge of −3, one In atom nearby moves 2.5 Å, into the empty site, and then has 1 Al at 2.68 Å and 2 In at 2.80 Å.", "At a charge of +3 it or the atoms near it can rearrange, but the best such structure that was found misses being stable by 0.50 eV where it comes nearest: its nearest Al (at first 2.67 Å away) moves about 0.6 Å outwards, and its 3 nearest In (at first 2.82 Å away) move about 0.6 Å outwards.", "At a charge of −1 the defect can capture a hole from the valence-band top, which frees 0.44 eV. The atoms then move, by 15.4 amu^½ Å in mass-weighted distance, and give 0.28 eV to phonons, so the emission peaks at 0.16 eV. By the forces that set off that motion, the phonons' mean energy is 7 meV, and so the Huang–Rhys factor is 42. That makes the band 0.10 eV wide at half its height in the cold, and 0.28 eV at 300 K. The two states' parabolas cross 0.02 eV up, which is the classical barrier to capture without light. Any error in HSE06's gap passes into these energies. This capture is at the level (0/−1), 0.44 eV above the valence-band top and 0.39 eV below the conduction-band bottom. That isn't among the levels above, since the state at a charge of 0 misses being stable by 0.01 eV where it comes nearest. In that state, with one unpaired electron, its nearest Al (at first 2.67 Å away) moves about 0.5 Å outwards, and its 3 nearest In (at first 2.82 Å away) move by 0.4 to 0.8 Å inwards. Stiff modes rule the phonons' mean energy, so the Huang–Rhys factor is a lower bound. By these energies so much of what the capture frees goes to phonons that it would hardly give light, so its peak and width are only for information. In our tests in GaN, this method's emission peaks were 0.15 to 0.9 eV too low.", "That near the conduction-band bottom, and at so high a charge, (−1/−3) may not lie in the gap at all, given the error of the correction for the cell's size.", "The level (−1/−3) lies inside r²SCAN's own conduction band, and would leave the gap if it moved with that edge to HSE06's. At a charge of −3 it has in effect become In on Sb's site beside a vacancy of In. No barrier to that change was calculated, so a plain vacancy may persist, with other levels. Only the nearest neighbours are listed, so longer bonds may be left out."]}, "run_times": {"this_property": ["Our DFT code, r²SCAN single point, 2 runs (8 atoms): 7 s (32 k-points) and 11 s (147 k-points) on 4 vCPUs (AMD EPYC).", "Our DFT code, r²SCAN single point with band energies, 3 runs (8 atoms): from 11 s (5×5×5 k-mesh, bands at 3 k-points) to 20 s (5×5×5 k-mesh, bands at 61 k-points) on 4 vCPUs, summing to 48 s.", "Our DFT code, HSE06 single point with band energies (8 atoms, 75 k-points, bands at 1 k-point): 52 s on 16 vCPUs (AMD EPYC).", "Our DFT code, r²SCAN DFPT Γ-point phonons, permittivity and Born charges with their ground state (8 atoms, 147 k-points, further k-points of its own for the field's response): 71 s on 16 vCPUs (AMD EPYC).", "pydefect, finite-size charge corrections, 26 runs: 2 to 3 s each on 4 vCPUs, summing to 62 s.", "Its runs, timed or not, include those on the perfect crystal, and any on an element, but not those behind its hull of competing phases."]}}